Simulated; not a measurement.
{"formula": "Na7Co2O6", "space_group": "C2/c", "property": "relaxed structure and ground state", "method": {"name": "RPBE", "program": "dft", "in_general": "The crystal is relaxed with density functional theory in a plane-wave PAW code, using RPBE, a GGA functional, with spin. DFT starts from a learned potential's guess (PET-MAD or PET-OMat) where that lies near the starting structure, and from the starting structure too where the guess goes far. A few collinear magnetic orders are tried wherever a moment survives, and the relaxation keeps the starting symmetry unless such an order lowers it. All this is at 0 K, for perfectly ordered crystals, without zero-point energy, spin–orbit coupling, a Hubbard U or long-range dispersion forces.", "caveats": ["The ground state's runs didn't search the filling of the open d or f shell, so a state of lower energy, perhaps with a gap, may have been missed."]}, "structure": {"cell": {"a": 15.155, "b": 5.924, "c": 10.721, "beta": 104.63}, "sites": [["Na", "4e", 0, 0.0742, 0.25], ["Na", "8f", 0.0607, 0.363, 0.6479], ["Na", "8f", 0.1701, 0.4078, 0.4072], ["Na", "8f", 0.2205, 0.0442, 0.8044], ["Co", "8f", 0.125, 0.1212, 0.0389], ["O", "8f", 0.0936, 0.2357, 0.8772], ["O", "8f", 0.1225, 0.2726, 0.1891], ["O", "8f", 0.1726, 0.1632, 0.5798]], "relaxed_in": "RPBE", "starting_structure": "a measured one from the Crystallography Open Database", "before_relaxation": {"space_group": "C2/c", "cell": {"a": 14.603, "b": 5.813, "c": 10.586, "beta": 104.97}, "sites": [["Na", "4e", 0, 0.0718, 0.25], ["Na", "8f", 0.0603, 0.3633, 0.6507], ["Na", "8f", 0.167, 0.4054, 0.4053], ["Na", "8f", 0.2239, 0.0334, 0.806], ["Co", "8f", 0.1238, 0.1159, 0.039], ["O", "8f", 0.0958, 0.2322, 0.8764], ["O", "8f", 0.1205, 0.2742, 0.1872], ["O", "8f", 0.1733, 0.1696, 0.5803]]}}, "values": {"volume_Å3_per_atom": 15.52, "density_g_per_cm3": 2.67, "formation_energy_eV_per_atom": -1.173, "band_gap_eV": 0.0, "magnetic_order": "antiferromagnetic", "net_spin_moment_μB_per_formula_unit": 0.0, "largest_atomic_spin_moment_μB": 2.38}, "measured": ["Measured at an unlisted temperature: a = 14.603 Å, b = 5.813 Å, c = 10.586 Å and β = 104.97° (Sofin et al., Solid State Sciences 6, 1163, 2004; COD 1534980). The relaxed volume is 7.3% larger. In the measured cell, the relaxed fractional coordinates put every atom within 0.08 Å of its measured place."], "notes_on_the_results": {"notes": ["Relaxed Na₇Co₂O₆: space group C2/c, 30 atoms in the primitive cell, 15.52 Å³ per atom, 2.67 g/cm³", "Neighbours: Na1 has 4 O (2 at 2.42 and 2 at 2.50 Å) [NaO₄, with angles of 86, 98, 122 and 125°]. Na2 and Na3 have 4 O at 2.33 to 2.50 Å [NaO₄, with angles of 88 to 130°]. Na4 has 5 O at 2.44 to 2.87 Å [distorted NaO₅ square pyramid; 1 more O at 3.44 Å]. Co has 3 O (1 at 1.81, 1 at 1.84 and 1 at 1.85 Å) [CoO₃ trigonal plane]. O1 and O2 have 1 Co at 1.81 to 1.85 Å and 5 Na at 2.35 to 2.60 Å. O3 has 1 Co at 1.84 Å and 5 Na (4 at 2.33 to 2.44 and 1 at 2.87 Å). The shortest Na–Co distance is 3.01 Å, Na–Na 3.04 Å and Co–Co 3.94 Å.", "Formation energy: −1.173 eV per atom, from bcc Na (space group Im-3m), ferromagnetic hcp Co (space group P6_3/mmc) and O₂ molecules.", "Magnetism: antiferromagnetic, with no net moment. Spins are opposed in all of the Co–Co pairs at 3.94 Å and in all at 4.36 Å. The spins form alternating (010) layers, 1.5 Å apart. The moments within atomic spheres, whose radii are about 0.4 of each atom's shortest bond and so grow with it, are Co ±2.38, O1 ±0.26, O2 ±0.25, O3 ±0.26 μB.", "This is the lowest state found from 12 collinear starts. On the structure relaxed from parallel spins, rougher runs with fewer k-points give the states these energies in meV per Co, by the share of Co–Co pairs that are opposed: this order (all at 3.94 Å, all at 4.36 Å and all at 5.55 Å), −7.4; all at 3.94 Å, none at 4.36 Å and none at 5.55 Å, −3.9; none at 3.94 Å, all at 4.36 Å and all at 5.55 Å, −3.5; all at 3.94 Å, half at 4.36 Å and all at 5.55 Å, −1.9; parallel, 0. With the full k-points, and relaxed only where that promised a gain, this state lies 7.4 meV per Co below parallel spins. Relaxing this order promised next to no gain, so its structure is the one to which the parallel start relaxed. The list leaves out further states, from −1.0 up.", "Band gap (RPBE): none, or under 0.05 eV. Its Fermi level lies less than 0.1 eV above a gap of about 0.6 eV, with 2 electrons between them for every 30 atoms, and less than 0.1 eV below a gap of about 0.3 eV, with 2 holes between them for every 30 atoms. The density of states at the Fermi level, averaged over about 0.1 eV, is 0.68 per eV per atom."]}, "run_times": {"this_calculation": ["The learned potential PET-OMat, first guess at the structure, which DFT may not use (30 atoms): 11 s on 4 vCPUs (AMD EPYC).", "RPBE single point (30 atoms, 24 k-points, spin-polarised): 27 s on 4 vCPUs (AMD EPYC).", "RPBE single point, 15 runs: from 11 s (30 atoms, 72 k-points, light settings) to 81 s (30 atoms, 200 k-points, spin-polarised) on 16 vCPUs, summing to 6.3 min.", "RPBE relaxation (30 atoms, 108 k-points, spin-polarised, 6 steps): 38 s on 16 vCPUs (AMD EPYC).", "RPBE single point with band energies (30 atoms, 200 k-points, bands at 155 k-points, spin-polarised): 2.5 min on 16 vCPUs (Intel Xeon).", "Together these used 2.6 vCPU-hours."]}}